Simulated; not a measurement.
{"formula": "CaSe2O5", "space_group": "C2/c", "property": "band gap", "method": {"name": "HSE06, without phonons or spin–orbit coupling, but for the values that name the coupling", "program": "dft", "known_error": "In our tests on crystals other than halides to which it gave 4 to 6 eV, HSE06 missed 14 measured band gaps by 0.4 eV on average, nearly always too narrow, and 28 edges of absorption by as much, either way."}, "notes": ["HSE06's band edges were sought on its k-mesh, at points where the ground state's bands lie at or near their edges, and where its own levels pointed to a narrower gap. So a place that symmetry doesn't fix is usually taken from those bands, and is only rough.", "Coordinates of k are in the reciprocal axes of the conventional cell."], "caution": "The crystal's structure or ground state is in some doubt; see the notes after the results.", "values": {"band_gap_eV": 4.93, "gap_type": "indirect", "valence_top_at": "near k = (0.58, 0, 0.17)", "conduction_bottom_at": "near k = (0.65, 0, −0.2)", "least_direct_gap_eV": 5.03, "least_direct_gap_at": "zone-boundary point k = (0, 1, 0)", "band_gap_with_spin_orbit_eV": 4.93}, "structure": {"cell": {"a": 8.185, "b": 11.623, "c": 6.174, "beta": 119.59}, "sites": [["Ca", "4e", 0, 0.0857, 0.25], ["Se", "8f", 0.1419, 0.3595, 0.1197], ["O", "4e", 0, 0.4172, 0.25], ["O", "8f", 0.1644, 0.0657, 0.6886], ["O", "8f", 0.1906, 0.2258, 0.2251]], "relaxed_in": "r²SCAN", "starting_structure": "a calculated one from the Open Quantum Materials Database"}, "ground_state": {"method": "r²SCAN", "program": "dft", "energy_above_hull_meV_per_atom": 14, "band_gap_eV": 3.94, "magnetic_order": "none"}, "notes_on_the_results": {"notes": ["Spin–orbit coupling doesn't change the gap in r²SCAN on this structure, and so is taken not to change HSE06's.", "The remaining notes are on the crystal's structure and ground state.", "The crystal lies 14 meV per atom above another structure of this formula, a measured one (COD 2106897) in space group Pbca."]}, "run_times": {"this_property": ["HSE06 single point with band energies (16 atoms, 3×3×3 k-mesh, bands at 8 k-points): 20 s on 16 vCPUs (AMD EPYC).", "r²SCAN+SOC single point with band energies (16 atoms, 45 k-points, with a search for the band edges over many further k-points): 14 s on 16 vCPUs (Intel Xeon).", "Together these used 9.1 vCPU-minutes.", "Of these, the runs added for a study of the band edges with spin–orbit coupling (methods run: r²SCAN+SOC) used 3.7 vCPU-minutes.", "A calculation may also rest on runs that weren't added for it."]}}